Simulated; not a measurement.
{"formula": "EuAl2Cl8", "space_group": "P2/c", "property": "infrared spectrum", "method": {"name": "r²SCAN+rVV10, from the harmonic vibrations at Γ and the Born charges, with those charges from Berry phases, and with the electronic permittivity in HSE06", "program": "dft", "known_error": "In our tests of r²SCAN on 200 measured infrared and Raman lines of 41 crystals, half of the frequencies were within 1.6% and nine in ten within 7%, soft ones worst, but no intensity was compared with a measurement; none of those tests was on a magnet."}, "notes": ["In our tests HSE06's electronic permittivity was 5% below the measured one in MnO, but 20 and 51% above it in two compounds of Eu.", "By symmetry, the optical modes are 16Ag + 17Bg, seen in Raman spectra alone; and 15Au + 15Bu, seen in infrared spectra alone.", "Only a few kinds of bond are examined in naming a mode's motion, so it may also stretch others.", "The lines are at their harmonic, transverse frequencies. Stability away from Γ wasn't calculated. Intensities are areas, averaged over directions and for a mole of the formula as it's written. A relative one has the largest as 100, and is null where symmetry forbids the line. Brackets give the direction of the field that is absorbed. Only the main shares of the kinetic energy are given.", "The remaining notes are on the crystal's structure and ground state.", "r²SCAN can make the volume of a compound of divalent Eu 5% too small.", "r²SCAN puts europium's filled 4f states too high, so the real gap may be much wider than r²SCAN's.", "r²SCAN+rVV10 can choose the wrong magnetic order, or give one to a crystal that really has none."], "caution": "Some of these results are doubtful; see the notes after them.", "structure": {"cell": {"a": 6.687, "b": 6.927, "c": 12.783, "beta": 92.29}, "sites": [["Eu", "2e", 0, 0.1696, 0.25], ["Al", "4g", 0.1807, 0.2559, 0.9137], ["Cl", "4g", 0.1242, 0.1697, 0.6185], ["Cl", "4g", 0.2645, 0.4924, 0.3278], ["Cl", "4g", 0.2329, 0.327, 0.076], ["Cl", "4g", 0.351, 0.0086, 0.8676]], "relaxed_in": "r²SCAN+rVV10", "starting_structure": "a calculated one from the Materials Project"}, "values": {"infrared_active_lines": 30, "strongest_line_cm-1": 483, "its_intensity_km_per_mol": 550, "total_intensity_km_per_mol": 2161, "highest_polar_longitudinal_frequency_cm-1": 544, "lines": [{"frequency_cm-1": 34, "symmetry": "Ag", "relative_intensity": null, "raman_active": true, "kinetic_energy": "Cl 61%, Eu 33%"}, {"frequency_cm-1": 34, "symmetry": "Bg", "relative_intensity": null, "raman_active": true, "kinetic_energy": "Eu 55%, Cl 43%"}, {"frequency_cm-1": 45, "symmetry": "Bg", "relative_intensity": null, "raman_active": true, "kinetic_energy": "Cl 71%, Eu 22%"}, {"frequency_cm-1": 57, "symmetry": "Au (∥ b)", "relative_intensity": 0, "raman_active": false, "kinetic_energy": "Cl 82%, Al 17%", "motion": "shifts AlCl₄ groups"}, {"frequency_cm-1": 58, "symmetry": "Bu (⊥ b)", "relative_intensity": 1, "raman_active": false, "kinetic_energy": "Cl 81%", "motion": "shifts AlCl₄ groups"}, {"frequency_cm-1": 62, "symmetry": "Bu (⊥ b)", "relative_intensity": 0, "raman_active": false, "kinetic_energy": "Cl 94%", "motion": "turns AlCl₄ groups"}, {"frequency_cm-1": 63, "symmetry": "Bg", "relative_intensity": null, "raman_active": true, "kinetic_energy": "Cl 78%, Eu 21%", "motion": "turns AlCl₄ groups"}, {"frequency_cm-1": 63, "symmetry": "Ag", "relative_intensity": null, "raman_active": true, "kinetic_energy": "Cl 91%", "motion": "turns AlCl₄ groups"}, {"frequency_cm-1": 76, "symmetry": "Bg", "relative_intensity": null, "raman_active": true, "kinetic_energy": "Cl 68%, Al 16%, Eu 16%", "motion": "shifts AlCl₄ groups"}, {"frequency_cm-1": 76, "symmetry": "Au (∥ b)", "relative_intensity": 3, "raman_active": false, "kinetic_energy": "Cl 83%, Eu 15%", "motion": "turns AlCl₄ groups"}, {"frequency_cm-1": 77, "symmetry": "Ag", "relative_intensity": null, "raman_active": true, "kinetic_energy": "Cl 73%, Eu 24%"}, {"frequency_cm-1": 81, "symmetry": "Bg", "relative_intensity": null, "raman_active": true, "kinetic_energy": "Cl 90%"}, {"frequency_cm-1": 82, "symmetry": "Bu (⊥ b)", "relative_intensity": 9, "raman_active": false, "kinetic_energy": "Eu 50%, Cl 46%"}, {"frequency_cm-1": 82, "symmetry": "Ag", "relative_intensity": null, "raman_active": true, "kinetic_energy": "Cl 82%, Al 18%", "motion": "shifts AlCl₄ groups"}, {"frequency_cm-1": 87, "symmetry": "Au (∥ b)", "relative_intensity": 0, "raman_active": false, "kinetic_energy": "Cl 89%", "motion": "turns AlCl₄ groups"}, {"frequency_cm-1": 89, "symmetry": "Bu (⊥ b)", "relative_intensity": 2, "raman_active": false, "kinetic_energy": "Cl 45%, Eu 45%"}, {"frequency_cm-1": 90, "symmetry": "Bg", "relative_intensity": null, "raman_active": true, "kinetic_energy": "Cl 73%, Eu 17%"}, {"frequency_cm-1": 93, "symmetry": "Ag", "relative_intensity": null, "raman_active": true, "kinetic_energy": "Cl 88%", "motion": "shifts AlCl₄ groups"}, {"frequency_cm-1": 98, "symmetry": "Ag", "relative_intensity": null, "raman_active": true, "kinetic_energy": "Cl 64%, Eu 27%"}, {"frequency_cm-1": 99, "symmetry": "Au (∥ b)", "relative_intensity": 0, "raman_active": false, "kinetic_energy": "Cl 87%", "motion": "shifts AlCl₄ groups"}, {"frequency_cm-1": 106, "symmetry": "Bg", "relative_intensity": null, "raman_active": true, "kinetic_energy": "Cl 61%, Eu 32%"}, {"frequency_cm-1": 107, "symmetry": "Bu (⊥ b)", "relative_intensity": 2, "raman_active": false, "kinetic_energy": "Cl 93%", "motion": "turns AlCl₄ groups"}, {"frequency_cm-1": 109, "symmetry": "Au (∥ b)", "relative_intensity": 5, "raman_active": false, "kinetic_energy": "Cl 78%, Eu 15%"}, {"frequency_cm-1": 112, "symmetry": "Au (∥ b)", "relative_intensity": 2, "raman_active": false, "kinetic_energy": "Cl 75%, Eu 20%", "motion": "stretches Eu–Cl"}, {"frequency_cm-1": 114, "symmetry": "Bu (⊥ b)", "relative_intensity": 0, "raman_active": false, "kinetic_energy": "Cl 85%", "motion": "turns AlCl₄ groups"}, {"frequency_cm-1": 119, "symmetry": "Bg", "relative_intensity": null, "raman_active": true, "kinetic_energy": "Cl 76%"}, {"frequency_cm-1": 125, "symmetry": "Ag", "relative_intensity": null, "raman_active": true, "kinetic_energy": "Cl 86%", "motion": "turns AlCl₄ groups"}, {"frequency_cm-1": 128, "symmetry": "Bg", "relative_intensity": null, "raman_active": true, "kinetic_energy": "Cl 92%", "motion": "bends AlCl₄ groups"}, {"frequency_cm-1": 131, "symmetry": "Ag", "relative_intensity": null, "raman_active": true, "kinetic_energy": "Cl 98%", "motion": "bends AlCl₄ groups"}, {"frequency_cm-1": 133, "symmetry": "Bu (⊥ b)", "relative_intensity": 2, "raman_active": false, "kinetic_energy": "Cl 98%", "motion": "bends AlCl₄ groups"}, {"frequency_cm-1": 144, "symmetry": "Au (∥ b)", "relative_intensity": 3, "raman_active": false, "kinetic_energy": "Cl 92%", "motion": "bends AlCl₄ groups"}, {"frequency_cm-1": 156, "symmetry": "Bg", "relative_intensity": null, "raman_active": true, "kinetic_energy": "Cl 92%", "motion": "bends AlCl₄ groups"}, {"frequency_cm-1": 158, "symmetry": "Bu (⊥ b)", "relative_intensity": 5, "raman_active": false, "kinetic_energy": "Cl 83%, Al 16%", "motion": "bends AlCl₄ groups"}, {"frequency_cm-1": 161, "symmetry": "Ag", "relative_intensity": null, "raman_active": true, "kinetic_energy": "Cl 92%", "motion": "bends AlCl₄ groups"}, {"frequency_cm-1": 164, "symmetry": "Au (∥ b)", "relative_intensity": 5, "raman_active": false, "kinetic_energy": "Cl 90%", "motion": "bends AlCl₄ groups"}, {"frequency_cm-1": 166, "symmetry": "Bu (⊥ b)", "relative_intensity": 2, "raman_active": false, "kinetic_energy": "Cl 85%", "motion": "bends AlCl₄ groups"}, {"frequency_cm-1": 175, "symmetry": "Au (∥ b)", "relative_intensity": 0, "raman_active": false, "kinetic_energy": "Cl 86%", "motion": "bends AlCl₄ groups"}, {"frequency_cm-1": 178, "symmetry": "Bg", "relative_intensity": null, "raman_active": true, "kinetic_energy": "Cl 82%, Al 17%", "motion": "bends AlCl₄ groups"}, {"frequency_cm-1": 179, "symmetry": "Ag", "relative_intensity": null, "raman_active": true, "kinetic_energy": "Cl 88%", "motion": "bends AlCl₄ groups"}, {"frequency_cm-1": 183, "symmetry": "Bu (⊥ b)", "relative_intensity": 8, "raman_active": false, "kinetic_energy": "Cl 89%", "motion": "bends AlCl₄ groups"}, {"frequency_cm-1": 187, "symmetry": "Bg", "relative_intensity": null, "raman_active": true, "kinetic_energy": "Cl 86%", "motion": "bends AlCl₄ groups"}, {"frequency_cm-1": 188, "symmetry": "Ag", "relative_intensity": null, "raman_active": true, "kinetic_energy": "Cl 88%", "motion": "bends AlCl₄ groups"}, {"frequency_cm-1": 190, "symmetry": "Au (∥ b)", "relative_intensity": 1, "raman_active": false, "kinetic_energy": "Cl 88%", "motion": "bends AlCl₄ groups"}, {"frequency_cm-1": 204, "symmetry": "Au (∥ b)", "relative_intensity": 7, "raman_active": false, "kinetic_energy": "Cl 88%", "motion": "bends AlCl₄ groups"}, {"frequency_cm-1": 205, "symmetry": "Bu (⊥ b)", "relative_intensity": 8, "raman_active": false, "kinetic_energy": "Cl 82%", "motion": "bends AlCl₄ groups"}, {"frequency_cm-1": 209, "symmetry": "Bg", "relative_intensity": null, "raman_active": true, "kinetic_energy": "Cl 85%", "motion": "bends AlCl₄ groups"}, {"frequency_cm-1": 213, "symmetry": "Ag", "relative_intensity": null, "raman_active": true, "kinetic_energy": "Cl 87%", "motion": "bends AlCl₄ groups"}, {"frequency_cm-1": 348, "symmetry": "Au (∥ b)", "relative_intensity": 0, "raman_active": false, "kinetic_energy": "Cl 100%", "motion": "stretches Al–Cl symmetrically"}, {"frequency_cm-1": 349, "symmetry": "Bg", "relative_intensity": null, "raman_active": true, "kinetic_energy": "Cl 100%", "motion": "stretches Al–Cl symmetrically"}, {"frequency_cm-1": 353, "symmetry": "Bu (⊥ b)", "relative_intensity": 0, "raman_active": false, "kinetic_energy": "Cl 100%", "motion": "stretches Al–Cl symmetrically"}, {"frequency_cm-1": 353, "symmetry": "Ag", "relative_intensity": null, "raman_active": true, "kinetic_energy": "Cl 100%", "motion": "stretches Al–Cl symmetrically"}, {"frequency_cm-1": 468, "symmetry": "Bg", "relative_intensity": null, "raman_active": true, "kinetic_energy": "Al 62%, Cl 38%", "motion": "stretches Al–Cl antisymmetrically"}, {"frequency_cm-1": 469, "symmetry": "Ag", "relative_intensity": null, "raman_active": true, "kinetic_energy": "Al 64%, Cl 36%", "motion": "stretches Al–Cl antisymmetrically"}, {"frequency_cm-1": 470, "symmetry": "Bu (⊥ b)", "relative_intensity": 49, "raman_active": false, "kinetic_energy": "Al 65%, Cl 35%", "motion": "stretches Al–Cl antisymmetrically"}, {"frequency_cm-1": 477, "symmetry": "Au (∥ b)", "relative_intensity": 32, "raman_active": false, "kinetic_energy": "Al 63%, Cl 37%", "motion": "stretches Al–Cl antisymmetrically"}, {"frequency_cm-1": 481, "symmetry": "Ag", "relative_intensity": null, "raman_active": true, "kinetic_energy": "Al 64%, Cl 36%", "motion": "stretches Al–Cl antisymmetrically"}, {"frequency_cm-1": 483, "symmetry": "Bu (⊥ b)", "relative_intensity": 100, "raman_active": false, "kinetic_energy": "Al 65%, Cl 35%", "motion": "stretches Al–Cl antisymmetrically"}, {"frequency_cm-1": 490, "symmetry": "Bg", "relative_intensity": null, "raman_active": true, "kinetic_energy": "Al 65%, Cl 34%", "motion": "stretches Al–Cl antisymmetrically"}, {"frequency_cm-1": 496, "symmetry": "Au (∥ b)", "relative_intensity": 89, "raman_active": false, "kinetic_energy": "Al 66%, Cl 34%", "motion": "stretches Al–Cl antisymmetrically"}, {"frequency_cm-1": 502, "symmetry": "Bg", "relative_intensity": null, "raman_active": true, "kinetic_energy": "Al 68%, Cl 32%", "motion": "stretches Al–Cl antisymmetrically"}, {"frequency_cm-1": 505, "symmetry": "Bu (⊥ b)", "relative_intensity": 48, "raman_active": false, "kinetic_energy": "Al 67%, Cl 33%", "motion": "stretches Al–Cl antisymmetrically"}, {"frequency_cm-1": 513, "symmetry": "Ag", "relative_intensity": null, "raman_active": true, "kinetic_energy": "Al 69%, Cl 31%", "motion": "stretches Al–Cl antisymmetrically"}, {"frequency_cm-1": 532, "symmetry": "Au (∥ b)", "relative_intensity": 7, "raman_active": false, "kinetic_energy": "Al 67%, Cl 33%", "motion": "stretches Al–Cl antisymmetrically"}]}, "ground_state": {"method": "r²SCAN+rVV10", "program": "dft", "energy_above_hull_meV_per_atom": 0, "magnetic_order": "ferromagnetic", "kind_of_order_is_decided_in_this_method": false}, "notes_on_the_results": {"notes": ["The second strongest line, at 496 cm⁻¹, is 89% as strong as the strongest, so a small error could make them change places.", "The Born charges, as means over directions and each element's atoms, are 2.42 for Eu, 2.47 for Al and −0.92 for Cl. A line's dipole needn't follow from the mean Born charges, since their principal values run from −1.78 to −0.51 for Cl.", "The remaining notes are on the crystal's structure and ground state.", "The magnetic order is undecided, since the lowest states are too close to rank with confidence.", "The gap depends on the order: in r²SCAN+rVV10 and on the same k-points, another state, with opposed spins and no net moment, has a gap that is 0.10 eV wider."]}, "run_times": {"this_property": ["r²SCAN+rVV10 finite-difference Γ-point phonons with their ground state (22 atoms, 36 k-points, spin-polarised): 12 min on 16 vCPUs (Intel Xeon).", "r²SCAN+rVV10 single point with Berry-phase polarisation, 34 runs (22 atoms, 75 k-points, spin-polarised): 17 s to 2.3 min each on 16 vCPUs, summing to 29 min.", "HSE06 single point (22 atoms, 8 k-points, spin-polarised): 41 s on 16 vCPUs (AMD EPYC).", "HSE06 DFPT permittivity and Born charges with their ground state (22 atoms, 8 k-points, further k-points of its own for the field's response, spin-polarised): 6.8 min on 32 vCPUs (Intel Xeon).", "Together these used 15 vCPU-hours."]}}